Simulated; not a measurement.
{"series": "The ions of Mo(NtBu)ₙH2, in the gas", "what_changes": "the number of NtBu ligands, n", "about": "These values are gathered from the members' own records, and the series may have further members that aren't given here. A pair of members is compared in the methods that have both. The methods disagree on it if two put it in opposite orders, each by more than any stated margin, and it's otherwise too close to tell if one is within that margin. Signs are counted likewise. A percentage is null where the mean size is within the margin. Agreement between methods doesn't show that they're right.", "quantities": [{"quantity": "the vertical ionisation energy, in eV", "methods_and_checks": ["Single points in PySCF, in a triple-zeta basis with diffuse functions (quadruple zeta for CCSD(T)), on ωB97X-D3(BJ) structures, with a shared spin–orbit shift and, unless the value is vertical, zero-point energy. A member may never have been made. The check that follows covers only the members that are marked as within it. On 24 measured vertical ionisation energies of transition metals' compounds (d⁰ and d¹⁰ halides and oxides, metallocenes and two carbonyls), ωB97M-V is off by a mean of 0.22 eV (2.3%), which passes the limit of 5% that was set beforehand, as do its trends."], "members": [{"member": "MoH2", "ωB97M-V": 8.18, "PBE0-D3(BJ)": 8.33, "r²SCAN-D4": 8.42, "B2GP-PLYP-D3(BJ)": 8.24, "CCSD(T)": 8.27}, {"member": "Mo(NtBu)H2", "note": "In the reference determinant of B2GP-PLYP-D3(BJ), Mo(NtBu)H2⁺ at the neutral's structure is a mixture of spins (⟨S²⟩ is 0.99, against 0.75 for a pure doublet), which makes B2GP-PLYP-D3(BJ) less sure.", "ωB97M-V": 8.22, "PBE0-D3(BJ)": 8.21, "r²SCAN-D4": 8.15, "B2GP-PLYP-D3(BJ)": 8.34, "CCSD(T)": 8.29}, {"member": "Mo(NtBu)2H2", "note": "In the reference determinant of B2GP-PLYP-D3(BJ), Mo(NtBu)2H2⁺ at the neutral's structure is a mixture of spins (⟨S²⟩ is 1.07, against 0.75 for a pure doublet), which makes B2GP-PLYP-D3(BJ) less sure.", "ωB97M-V": 8.9, "PBE0-D3(BJ)": 8.63, "r²SCAN-D4": 8.46, "B2GP-PLYP-D3(BJ)": 9.41}], "agreement": {"margin": 0.05, "all methods": {"on_each_member's_sign": {"agree": 3, "disagree": 0}, "on_each_pair's_order": {"agree": 1, "disagree": 1, "too_close_to_tell": 1}}, "PBE0-D3(BJ) against ωB97M-V": {"on_each_member's_sign": {"agree": 3, "disagree": 0}, "on_each_pair's_order": {"agree": 2, "disagree": 0, "too_close_to_tell": 1}, "mean_difference": -0.0433, "mean_absolute_difference_as_percent_of_the_mean_size": 1.7, "mean_absolute_difference_in_changes_between_members_as_percent_of_their_mean_size": 58.3}, "r²SCAN-D4 against ωB97M-V": {"on_each_member's_sign": {"agree": 3, "disagree": 0}, "on_each_pair's_order": {"agree": 1, "disagree": 0, "too_close_to_tell": 2}, "mean_difference": -0.09, "mean_absolute_difference_as_percent_of_the_mean_size": 3.0, "mean_absolute_difference_in_changes_between_members_as_percent_of_their_mean_size": 94.4}, "B2GP-PLYP-D3(BJ) against ωB97M-V": {"on_each_member's_sign": {"agree": 3, "disagree": 0}, "on_each_pair's_order": {"agree": 2, "disagree": 0, "too_close_to_tell": 1}, "mean_difference": 0.23, "mean_absolute_difference_as_percent_of_the_mean_size": 2.7, "mean_absolute_difference_in_changes_between_members_as_percent_of_their_mean_size": 62.5}, "CCSD(T) against ωB97M-V": {"on_each_member's_sign": {"agree": 2, "disagree": 0}, "on_each_pair's_order": {"agree": 0, "disagree": 0, "too_close_to_tell": 1}, "mean_difference": 0.08, "mean_absolute_difference_as_percent_of_the_mean_size": 1.0, "mean_absolute_difference_in_changes_between_members_as_percent_of_their_mean_size": null}}}, {"quantity": "the adiabatic ionisation energy, in eV", "methods_and_checks": ["Single points in PySCF, in a triple-zeta basis with diffuse functions (quadruple zeta for CCSD(T)), on ωB97X-D3(BJ) structures, with a shared spin–orbit shift and, unless the value is vertical, zero-point energy. A member may never have been made. Each ion has the lowest form that any start reached. Other isomers weren't searched for, and may lie lower. The check that follows covers only the members that are marked as within it. On 23 measured adiabatic ionisation energies of transition metals' compounds (small oxides, carbonyls, Cp compounds and three monofluorides), ωB97M-V is off by a mean of 0.22 eV (2.9%), which passes the limit of 5% that was set beforehand, as do its trends."], "members": [{"member": "MoH2", "note": "MoH2⁺ has 1 new H–H contact at a bonding distance (0.77 Å). So this value isn't comparable with an intact ion's.", "ωB97M-V": 7.0, "PBE0-D3(BJ)": 7.12, "r²SCAN-D4": 7.32, "B2GP-PLYP-D3(BJ)": 6.96, "CCSD(T)": 7.01}, {"member": "Mo(NtBu)H2", "note": "In the reference determinant of B2GP-PLYP-D3(BJ), Mo(NtBu)H2⁺ is a mixture of spins (⟨S²⟩ is 0.94, against 0.75 for a pure doublet), which makes B2GP-PLYP-D3(BJ) less sure.", "ωB97M-V": 6.84, "PBE0-D3(BJ)": 6.73, "r²SCAN-D4": 6.66, "B2GP-PLYP-D3(BJ)": 6.64, "CCSD(T)": 6.71}, {"member": "Mo(NtBu)2H2", "note": "In the reference determinant of B2GP-PLYP-D3(BJ), Mo(NtBu)2H2⁺ is a mixture of spins (⟨S²⟩ is 1.05, against 0.75 for a pure doublet), which makes B2GP-PLYP-D3(BJ) less sure.", "ωB97M-V": 8.23, "PBE0-D3(BJ)": 8.0, "r²SCAN-D4": 7.91, "B2GP-PLYP-D3(BJ)": 8.69}], "agreement": {"margin": 0.05, "all methods": {"on_each_member's_sign": {"agree": 3, "disagree": 0}, "on_each_pair's_order": {"agree": 3, "disagree": 0}}, "PBE0-D3(BJ) against ωB97M-V": {"on_each_member's_sign": {"agree": 3, "disagree": 0}, "on_each_pair's_order": {"agree": 3, "disagree": 0}, "mean_difference": -0.0733, "mean_absolute_difference_as_percent_of_the_mean_size": 2.1, "mean_absolute_difference_in_changes_between_members_as_percent_of_their_mean_size": 25.2}, "r²SCAN-D4 against ωB97M-V": {"on_each_member's_sign": {"agree": 3, "disagree": 0}, "on_each_pair's_order": {"agree": 3, "disagree": 0}, "mean_difference": -0.06, "mean_absolute_difference_as_percent_of_the_mean_size": 3.7, "mean_absolute_difference_in_changes_between_members_as_percent_of_their_mean_size": 46.0}, "B2GP-PLYP-D3(BJ) against ωB97M-V": {"on_each_member's_sign": {"agree": 3, "disagree": 0}, "on_each_pair's_order": {"agree": 3, "disagree": 0}, "mean_difference": 0.0733, "mean_absolute_difference_as_percent_of_the_mean_size": 3.2, "mean_absolute_difference_in_changes_between_members_as_percent_of_their_mean_size": 47.5}, "CCSD(T) against ωB97M-V": {"on_each_member's_sign": {"agree": 2, "disagree": 0}, "on_each_pair's_order": {"agree": 1, "disagree": 0}, "mean_difference": -0.06, "mean_absolute_difference_as_percent_of_the_mean_size": 1.0, "mean_absolute_difference_in_changes_between_members_as_percent_of_their_mean_size": 87.5}}}, {"quantity": "the adiabatic electron affinity, in eV", "methods_and_checks": ["Single points in PySCF, in a triple-zeta basis with diffuse functions (quadruple zeta for CCSD(T)), on ωB97X-D3(BJ) structures, with a shared spin–orbit shift and, unless the value is vertical, zero-point energy. A member may never have been made. Each ion has the lowest form that any start reached. Other isomers weren't searched for, and may lie lower. The check that follows covers only the members that are marked as within it. On 36 measured adiabatic electron affinities of transition metals' compounds (mostly oxides and carbonyls, with only two halides), ωB97M-V is off by a mean of 0.20 eV (9.8%), which passes the limit of 12% that was set beforehand, as do its trends."], "members": [{"member": "MoH2", "ωB97M-V": 1.02, "PBE0-D3(BJ)": 0.99, "r²SCAN-D4": 0.97, "B2GP-PLYP-D3(BJ)": 0.93, "CCSD(T)": 1.07}, {"member": "Mo(NtBu)H2", "ωB97M-V": 1.08, "PBE0-D3(BJ)": 1.04, "r²SCAN-D4": 1.1, "B2GP-PLYP-D3(BJ)": 0.94, "CCSD(T)": 1.03}, {"member": "Mo(NtBu)2H2", "ωB97M-V": 1.41, "PBE0-D3(BJ)": 1.26, "r²SCAN-D4": 1.22, "B2GP-PLYP-D3(BJ)": 0.97}], "agreement": {"margin": 0.05, "all methods": {"on_each_member's_sign": {"agree": 3, "disagree": 0}, "on_each_pair's_order": {"agree": 0, "disagree": 0, "too_close_to_tell": 3}}, "PBE0-D3(BJ) against ωB97M-V": {"on_each_member's_sign": {"agree": 3, "disagree": 0}, "on_each_pair's_order": {"agree": 2, "disagree": 0, "too_close_to_tell": 1}, "mean_difference": -0.0733, "mean_absolute_difference_as_percent_of_the_mean_size": 6.3, "mean_absolute_difference_in_changes_between_members_as_percent_of_their_mean_size": 30.8}, "r²SCAN-D4 against ωB97M-V": {"on_each_member's_sign": {"agree": 3, "disagree": 0}, "on_each_pair's_order": {"agree": 3, "disagree": 0}, "mean_difference": -0.0733, "mean_absolute_difference_as_percent_of_the_mean_size": 7.4, "mean_absolute_difference_in_changes_between_members_as_percent_of_their_mean_size": 53.8}, "B2GP-PLYP-D3(BJ) against ωB97M-V": {"on_each_member's_sign": {"agree": 3, "disagree": 0}, "on_each_pair's_order": {"agree": 0, "disagree": 0, "too_close_to_tell": 3}, "mean_difference": -0.223, "mean_absolute_difference_as_percent_of_the_mean_size": 19.1, "mean_absolute_difference_in_changes_between_members_as_percent_of_their_mean_size": 89.7}, "CCSD(T) against ωB97M-V": {"on_each_member's_sign": {"agree": 2, "disagree": 0}, "on_each_pair's_order": {"agree": 0, "disagree": 0, "too_close_to_tell": 1}, "mean_difference": 0.0, "mean_absolute_difference_as_percent_of_the_mean_size": 4.8, "mean_absolute_difference_in_changes_between_members_as_percent_of_their_mean_size": 166.7}}}, {"quantity": "the peak of the total cross section for ionisation by electrons, in Å²", "methods_and_checks": ["The binary-encounter-Bethe (BEB) model, on PySCF's Hartree–Fock orbitals with its threshold moved to DFT's ionisation energy, or on G₀W₀'s levels from ωB97X-D3(BJ). Both have core potentials beyond Ne. On 1 measured peak cross section of a transition metal's compound, BEB on Hartree–Fock's levels is off by 0.30 Å² (2.0%), but that is too few to judge."], "members": [{"member": "MoH2", "BEB on Hartree–Fock's levels": 6.77, "BEB on G₀W₀'s levels": 7.75}, {"member": "Mo(NtBu)H2", "BEB on Hartree–Fock's levels": 17.6, "BEB on G₀W₀'s levels": 20.3}, {"member": "Mo(NtBu)2H2", "BEB on Hartree–Fock's levels": 29.5, "BEB on G₀W₀'s levels": 33.9}], "agreement": {"BEB on G₀W₀'s levels against BEB on Hartree–Fock's levels": {"on_each_member's_sign": {"agree": 3, "disagree": 0}, "on_each_pair's_order": {"agree": 3, "disagree": 0}, "mean_difference": 2.69, "mean_absolute_difference_as_percent_of_the_mean_size": 15.0, "mean_absolute_difference_in_changes_between_members_as_percent_of_their_mean_size": 15.0}}}, {"quantity": "the mean static electronic polarisability, in Å³", "methods_and_checks": ["ωB97M-V without its VV10 term, in PySCF, with all electrons in x2c-TZVPPall and diffuse functions. The polarisability is the electronic part alone, from the dipole in small static fields. The check that follows covers only the members that are marked as within it. On 16 measured polarisabilities (of hydrides, halides, three metallocenes and OsO4), ωB97M-V is off by a mean of 0.31 Å³ (3.6%), which passes the limit of 6% that was set beforehand, as do its trends."], "members": [{"member": "MoH2", "ωB97M-V": 8.4}, {"member": "Mo(NtBu)H2", "ωB97M-V": 16.4}, {"member": "Mo(NtBu)2H2", "ωB97M-V": 24.8}]}]}